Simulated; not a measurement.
{"formula": "Na3Sn2ClF6", "space_group": "R-3c", "property": "the band gap in LAK, TASK, mTASK or HLE17, semilocal stand-ins for a hybrid", "method": {"name": "a meta-GGA made for gaps, starting from the crystal as relaxed in r²SCAN", "program": "VASP 6.6.1", "settings": {"functional": "TASK"}, "run_in": "TASK", "in_general": "Each meta-GGA is self-consistent on the ground state's structure and magnetic order, without spin–orbit coupling. Against measured gaps, our mean signed errors for s–p semiconductors and for insulators over 4.5 eV were: TASK +0.1 and −0.5 eV, mTASK +0.4 and +0.5, LAK −0.2 and −2.4, HLE17 −0.3 and −1.7, and r²SCAN −0.6 and −2.5. All were low for oxides with empty d shells, and TASK averaged −0.7 in oxides and fluorides. VASP gives the levels, and our own scripts find the band edges. Any check in GPAW calls Libxc through a wrapper of our own for LAK and HLE17, and makes some of its PAW files afresh."}, "values": {"band_gap_in_TASK_in_eV": 4.78, "excess_of_the_least_direct_gap_over_the_band_gap_in_TASK_in_eV": 0.23}, "structure": {"cell": {"a": 5.722, "c": 42.993}, "sites": [["Na", "6b", 0, 0, 0], ["Na", "12c", 0, 0, 0.1844], ["Sn", "12c", 0, 0, 0.1081], ["Cl", "6a", 0, 0, 0.25], ["F", "36f", 0.0434, 0.418, 0.3069]], "relaxed_in": "r²SCAN", "starting_structure": "a calculated one from the Materials Cloud three-dimensional crystals database, as copied in the data set Massive Atomic Diversity"}, "notes_on_the_results": {"notes": ["Band gap in TASK, by VASP, on the structure that r²SCAN gave: 4.78 eV, indirect, from the zone-boundary point k = (0, 0.5, 1) to a point near k = (0.34, 0.34, 0). The least direct gap is 5.01 eV, at a point near k = (0.27, 0.36, 0.87). Here k is in the reciprocal axes of the conventional cell.", "Band gap in r²SCAN itself, by our DFT code in the ground state: 3.66 eV, indirect, from the zone-boundary point k = (0, 0.5, 1) to a point near k = (0.32, 0.33, 1.12)."]}, "run_times": {"this_calculation": ["VASP, TASK ground state and band-edge search (24 atoms, 32 k-points): 24 min on 16 vCPUs (AMD EPYC)."]}}